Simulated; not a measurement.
{"formula": "CaPdAgAu", "space_group": "I-4m2", "property": "relaxed structure and formation energy", "method": {"name": "r²SCAN", "program": "dft", "known_error": "On alloys and other crystals with few anions or none in our tests, it missed measured formation enthalpies by 0.05 eV per atom and volumes by 1.5% on average. Its competing phases and elements may have used any of our builds. Put on one zero, their energies agreed within 0.13 meV per atom in nine of ten, but about one magnetic run in fifty ended in another state."}, "notes": ["A learned potential took the relaxation's first steps, and DFT finished it. No distortion of lower symmetry was looked for, except any that an order of spins or orbitals brings, so the crystal may be unstable against one.", "The values with spin–orbit coupling rest on a further run, with no atom moved. All the others leave it out.", "The hull is built from a list of measured and predicted phases of these elements, in the same method. Most of those were relaxed by a learned potential and then loosely by DFT, which in a few left the potential's cell as it was.", "In our tests the cohesive energies of 22 transition metals missed by 0.4 eV per atom on average, and a compound carries its elements' errors in proportion.", "The states at the Fermi level are averaged over about 0.1 eV.", "Our list of phases has no other structure of this formula, so none was compared."], "values": {"formation_energy_eV_per_atom": -0.49, "energy_above_hull_meV_per_atom": 74, "cohesive_energy_eV_per_atom": 3.61, "band_gap_eV": 0.0, "states_at_fermi_level_per_eV_per_atom": 0.25, "unenhanced_sommerfeld_coefficient_mJ_per_K2_per_mol_of_atoms": 0.59, "density_g_per_cm3": 10.01, "volume_Å3_per_atom": 18.71, "magnetic_order": "none", "formation_energy_with_spin_orbit_eV_per_atom": -0.489, "band_gap_with_spin_orbit_eV": 0.0, "states_at_fermi_level_with_spin_orbit_per_eV_per_atom": 0.25, "dimensions_of_bonding": 3, "is_polar": false, "nearest_neighbours_Å": {"Ca–Au": 2.97, "Ca–Pd": 2.97, "Pd–Ag": 2.97}, "neighbours": {"Ca": "4 Pd at 2.97 Å, 4 Au at 2.97 Å and 4 Ag at 2.99 Å [cuboctahedron]", "Pd": "4 Ca at 2.97 Å, 4 Ag at 2.97 Å and 4 Au at 2.99 Å [cuboctahedron]", "Ag": "4 Pd at 2.97 Å, 4 Au at 2.97 Å and 4 Ca at 2.99 Å [cuboctahedron]", "Au": "4 Ca at 2.97 Å, 4 Ag at 2.97 Å and 4 Pd at 2.99 Å [cuboctahedron]"}, "lowest_mixture_of_other_formulas": [{"formula": "Ca2Pd3Au", "space_group": "R-3m", "share_of_atoms": 0.5, "formation_energy_eV_per_atom": -0.747, "structure_is_from": "Alexandria"}, {"formula": "CaAu2", "space_group": "Imma", "share_of_atoms": 0.25, "formation_energy_eV_per_atom": -0.763, "structure_is_from": "the Materials Project"}, {"formula": "Ag", "share_of_atoms": 0.25}], "energy_above_that_mixture_meV_per_atom": 74}, "structure": {"cell": {"a": 4.235, "c": 8.348}, "sites": [["Ca", "2a", 0, 0, 0], ["Pd", "2c", 0, 0.5, 0.25], ["Ag", "2b", 0, 0, 0.5], ["Au", "2d", 0, 0.5, 0.75]], "relaxed_in": "r²SCAN", "before_relaxation": {"source": "a calculated one from the Alexandria database", "space_group": "I-4m2", "cell": {"a": 4.279, "c": 8.426}, "sites": [["Ca", "2a", 0, 0, 0], ["Pd", "2c", 0, 0.5, 0.25], ["Ag", "2b", 0, 0, 0.5], ["Au", "2d", 0, 0.5, 0.75]]}}, "notes_on_the_results": {"notes": ["The formation energy is relative to fcc Ca, fcc Pd (ferromagnetic in r²SCAN, unlike the real metal; the moments lower that metal by about 10 meV per Pd atom), fcc Ag and fcc Au.", "No lower state came from starting with parallel spins."]}, "run_times": {"relaxation_and_ground_state": ["The learned potential PET-MAD, first guess at the structure, which DFT may not use (4 atoms): 12 s on 4 vCPUs (AMD EPYC).", "r²SCAN single point, 4 runs (4 atoms): from 6 s (432 k-points, light settings) to 10 s (432 k-points, spin-polarised, light settings) on 4 vCPUs (AMD EPYC), summing to 33 s.", "r²SCAN relaxation (4 atoms, 600 k-points, 5 steps): 16 s on 4 vCPUs (AMD EPYC).", "r²SCAN relaxation (4 atoms, 3,200 k-points, 5 steps): 17 s on 16 vCPUs (AMD EPYC).", "r²SCAN single point with band energies (4 atoms, 600 k-points, bands at 278 k-points): 12 s on 4 vCPUs (AMD EPYC).", "r²SCAN single point with density of states (4 atoms, 2,025 k-points): 14 s on 4 vCPUs (AMD EPYC).", "r²SCAN+SOC single point with density of states (4 atoms, 2,025 k-points): 22 s on 16 vCPUs (AMD EPYC).", "Together these used 16 vCPU-minutes."]}}